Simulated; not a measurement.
{"subject": "A step of wet etching: the Si–Si bond of Si(SiH₃)₃–SiH₃, attacked in water by HO₂⁻, as an oxidant, with 3 further water molecules", "context": "The cluster is a free molecule that stands for one site of silicon, with no lattice to hold it. The etchant is met in the SC-1 clean. Clusters and etchants are crossed systematically, so this needn't be a workable etch, and one step's rate isn't a film's etch rate.", "cluster_smiles": "[SiH3][Si:1]([SiH3])([SiH3])[SiH3:2]", "etchant_smiles": "[O-:3][OH:4]", "numbered_atoms": "1 is the centre, 2 leaves it, and 3 or an atom like it attacks, and parts from 4. Protons on N, O, S and halogens are free to move, so the names are of the starting forms.", "total_charge": -1, "method": {"search": "A learned potential (OrbMol-v2), with a correction for the solvent that we fitted to DFT, searched at random for the complexes, intermediates and saddles, with protons passing directly or by way of the other molecules. It kept only paths on which the named etchant breaks the named bond, though a water may bind the centre too, and which leave the cluster's other bonds whole. So an attack by another of the molecules, on another bond or on a capping group may be faster. Most of that search ran on a quicker network that we taught to copy the potential, which then refined the lowest. All structures are closed shells, so no path by way of radicals, or of the solid's own electrons and holes, was searched.", "structures_and_vibrations": "B3LYP-D4 in PySCF, in a C-PCM continuum of water with SMD's radii (but at least 2 Å for metals), then converged the lowest candidates, followed each saddle downhill to both its ends by relaxations in short steps, and gave the vibrations, by differences of its forces. Its basis is def2-SVP on H to F, and def2-TZVP on heavier atoms without the main groups' f functions, with diffuse functions on N, chalcogens and halogens. Every structure, vibration and energy here is from DFT or beyond. ", "energies": "Final energies are single points by PySCF, in the def2-TZVPD basis with density fitting, in SMD's continuum of water at 25 °C, with SMD18's radii for Br and I and at least 2 Å for each metal. Elements past Kr have def2's scalar-relativistic core potentials, and there is no other relativity, no spin–orbit coupling and no counterpoise correction. The second continuum is C-PCM, with 1.2 times the van der Waals radii (1.32 Å for H, and at least 2.4 Å for metals) and no surface tensions. The values in a vacuum are on the same structures. There most ions with two or more negative charges don't bind their last electrons, which only the basis holds in. CCSD(T) is a composite estimate of its basis limit in a vacuum, with ωB97M-V's solvation energy added: Hartree–Fock in quadruple zeta, MP2's correlation extrapolated from triple and quadruple zeta (both by PySCF), and Psi4's DLPNO-CCSD(T) less its local MP2 in triple zeta, with its normal cut-offs, but for a tight one on pairs and looser ones on triples. The bases are jun-cc-pV(n+d)Z for H, B to F and Al to Cl, cc-pwCVnZ for the d block, and aug-cc-pwCVnZ less its highest diffuse shell for the heavier p block, with core potentials from Cu on. The d block's outer cores and the heavier p block's d shells are correlated, and other cores are frozen. On 14 small reactions of ours, the local approximation was 0.014 eV (0.6% of their mean size) from canonical CCSD(T) on average, and at most 0.04 eV (3%), and bound every complex a little too weakly.", "charges_and_bond_orders": "Charges, Wiberg's bond orders (both in intrinsic atomic orbitals) and frontier levels are ωB97M-V's in SMD. Atoms are numbered by their lines in that point's own structure, and angles are in degrees.", "free_energies": "A free energy adds to each method's energy the zero-point and thermal terms of a rigid rotor and harmonic oscillator, with Grimme's free-rotor entropy for soft modes, at 1 mol/L. Each state is the lowest arrangement that was found for it, with no symmetry number or entropy of conformers, so values are for one bond. Changes of conformer and of hydrogen bonds, the moves of protons away from an intermediate's centre or within the reactants' and products' complexes, and a metal's uptake of water are all taken to be fast.", "barriers_and_rates": "The barrier is the largest rise in free energy along the path, from the separate reactants, their complex, or any intermediate that is reached before that rise's top. B3LYP-D4, with estimated thermal terms, judges which minima off the path are so reached. But where such a minimum seemed deep enough to raise the barrier, and its way in lay within about 30 kJ/mol of that top, ωB97M-V at 25 °C settles it for all methods. Every method's barrier is along the path that is lowest by ωB97M-V, which needn't be its own lowest. Rates are Eyring's, with no tunnelling or recrossing. The continuum is that of pure water at 25 °C at every temperature, which is a rough stand-in for a hot or concentrated bath, and its own entropy is counted in the energy. Bringing molecules together costs a gas's entropy here, so a barrier from the separate reactants probably grows too fast with temperature, by roughly 15 kJ/mol in 100 K, and these rates give no reliable activation energy."}, "known_errors": "These calculations missed their check against measurements, in every method. On 31 measured rates of molecules in water, ωB97M-V's barriers are 13 kJ/mol (17%) off on average, which is over a hundredfold in rate. It orders 49 of 53 clearly different pairs of molecules' rates rightly, but its differences are about as far off as the measured ones are large. Against 19 etch rates of Si, Ge and their compounds, each taken as one site's barrier, it's 27 kJ/mol (30%) off, and orders only 16 of 21 clear pairs rightly, so it doesn't predict selectivities. Its 22 activation energies are 30 kJ/mol (51%) too low on average. No molecule tested an oxidation, fluoride's attack on Si, or any bond of Si or Ge but Si–O, and nothing tested HfO₂, ZrO₂, a low-k film or any III–V compound but AlN. For Si–Si and Si–H bonds, ωB97M-V's barriers are 4 kJ/mol (5%) off on average against five etch rates of silicon, in baths with no oxidant. In our oxidations by peroxides, ωB97M-V is on average 14 kJ/mol (about 12% of the barrier) above CCSD(T) at 100 highest saddles whose O–O is over 1.7 Å, by up to 49, but on average level with it at 292 shorter ones. So a barrier with a long O–O is probably too high, and its choice between two mechanisms with unlike O–O lengths is unreliable. The products' complex is the lowest oxidised form that was found, which may lie further steps beyond the last saddle. In our own tests, three new searches in place of the one, with an earlier and less thorough way of following them up, moved 102 barriers by 4 kJ/mol (6%) on average, 13 of them by over 10, and by at most 26. Converging and vibrating the structures again in a triple-zeta basis on every atom moved 21 smaller cases' barriers by 1.2 kJ/mol (1.4%) on average, and by at most 4. The forces leave out the grid's response. Adding it, on a finer grid, moved 34 structures' free energies by 0.3 kJ/mol on average (0.4% of a typical barrier), and by at most 3.", "separate_reactants": {"about": "The zero of every level is the cluster alone at 1 mol/L, and the etchant together with its waters at 1 mol/L, each in the continuum. The etchant's waters are arranged as in a further search, for forms with fewer hydrogen bonds, whose softer vibrations lower the free energy. ", "cluster": {"centre": "Si2", "centre's_charge": -0.2, "centre's_neighbours": [{"atoms": "Si2–Si5", "group": "SiH₃, which leaves", "length_ang": 2.345, "bond_order": 0.99, "charge": 0.43}, {"atoms": "Si2–Si1", "group": "SiH₃", "length_ang": 2.344, "bond_order": 0.99, "charge": 0.43, "angle_from_the_leaving_atom": 109}, {"atoms": "Si2–Si3", "group": "SiH₃", "length_ang": 2.345, "bond_order": 0.99, "charge": 0.43, "angle_from_the_leaving_atom": 109}, {"atoms": "Si2–Si4", "group": "SiH₃", "length_ang": 2.344, "bond_order": 0.99, "charge": 0.43, "angle_from_the_leaving_atom": 109}], "highest_filled_eV": -9.749, "lowest_empty_eV": 0.969}, "etchant_with_its_waters": {"molecules": "HO₂⁻ + 3 H₂O", "highest_filled_eV": -8.871, "imaginary_modes_counted_as_real_per_cm": ["54i"]}}, "mechanism": "oxidation in several steps", "lowest_path_found": [{"point": "the reactants' complex", "molecules": "Si₅H₁₂ + HO₂⁻ + 3 H₂O", "free_energy_at_25_C_kJ_per_mol": {"ωB97M-V": 35.9, "PBE0-D3(BJ)": 41.2, "r²SCAN-D4": 35.9, "LC-ωPBE-D3(BJ)": 42.3, "ωB97M-V in C-PCM": 36.5}, "energy_without_thermal_terms_by_ωB97M-V_kJ_per_mol": -32.5, "centre": "Si2", "centre's_charge": -0.17, "centre's_neighbours": [{"atoms": "Si2–Si5", "group": "SiH₃, which leaves", "length_ang": 2.34, "bond_order": 0.98, "charge": 0.44}, {"atoms": "Si2–Si1", "group": "SiH₃", "length_ang": 2.339, "bond_order": 0.98, "charge": 0.44, "angle_from_the_leaving_atom": 111}, {"atoms": "Si2–Si3", "group": "SiH₃", "length_ang": 2.347, "bond_order": 0.98, "charge": 0.4, "angle_from_the_leaving_atom": 109}, {"atoms": "Si2–Si4", "group": "SiH₃", "length_ang": 2.339, "bond_order": 0.99, "charge": 0.42, "angle_from_the_leaving_atom": 111}], "imaginary_modes_counted_as_real_per_cm": ["101i", "3i"]}, {"point": "saddle 1", "what": "Between the two ends of its descents, Si5–O7 forms.", "unstable_mode_per_cm": "36i", "that_mode_mostly_changes": ["Si5–O7"], "free_energy_at_25_C_kJ_per_mol": {"ωB97M-V": 47.4, "PBE0-D3(BJ)": 51.2, "r²SCAN-D4": 47.4, "LC-ωPBE-D3(BJ)": 54.7, "ωB97M-V in C-PCM": 44.5}, "energy_without_thermal_terms_by_ωB97M-V_kJ_per_mol": -27.8, "centre": "Si2", "centre's_charge": -0.17, "centre's_neighbours": [{"atoms": "Si2–Si5", "group": "SiH₃, which leaves", "length_ang": 2.34, "bond_order": 0.97, "charge": 0.47}, {"atoms": "Si2–Si1", "group": "SiH₃", "length_ang": 2.342, "bond_order": 0.99, "charge": 0.42, "angle_from_the_leaving_atom": 116}, {"atoms": "Si2–Si3", "group": "SiH₃", "length_ang": 2.347, "bond_order": 0.98, "charge": 0.4, "angle_from_the_leaving_atom": 109}, {"atoms": "Si2–Si4", "group": "SiH₃", "length_ang": 2.341, "bond_order": 0.99, "charge": 0.42, "angle_from_the_leaving_atom": 109}], "other_changing_bonds": [{"atoms": "Si5–O7", "length_ang": 2.487, "bond_order": 0.12}]}, {"point": "intermediate 1", "what": "an intermediate with the bond whole", "molecules": "Si₅H₁₃O₂⁻ + 3 H₂O", "free_energy_at_25_C_kJ_per_mol": {"ωB97M-V": 32.3, "PBE0-D3(BJ)": 36.9, "r²SCAN-D4": 32.5, "LC-ωPBE-D3(BJ)": 41.9, "ωB97M-V in C-PCM": 25.5}, "energy_without_thermal_terms_by_ωB97M-V_kJ_per_mol": -43.2, "centre": "Si2", "centre's_charge": -0.2, "centre's_neighbours": [{"atoms": "Si2–Si5", "group": "SiH₃(O), which leaves", "length_ang": 2.357, "bond_order": 0.93, "charge": 0.55}, {"atoms": "Si2–Si1", "group": "SiH₃", "length_ang": 2.341, "bond_order": 0.99, "charge": 0.41, "angle_from_the_leaving_atom": 120}, {"atoms": "Si2–Si3", "group": "SiH₃", "length_ang": 2.343, "bond_order": 0.99, "charge": 0.4, "angle_from_the_leaving_atom": 109}, {"atoms": "Si2–Si4", "group": "SiH₃", "length_ang": 2.342, "bond_order": 1.0, "charge": 0.41, "angle_from_the_leaving_atom": 107}]}, {"point": "saddle 2", "what": "Between the two ends of its descents, Si2–Si5 breaks.", "unstable_mode_per_cm": "45i", "that_mode_mostly_changes": ["Si2–Si5"], "free_energy_at_25_C_kJ_per_mol": {"ωB97M-V": 46.9, "PBE0-D3(BJ)": 54.3, "r²SCAN-D4": 46.7, "LC-ωPBE-D3(BJ)": 77.6, "ωB97M-V in C-PCM": 37.8}, "energy_without_thermal_terms_by_ωB97M-V_kJ_per_mol": -29.2, "centre": "Si2", "centre's_charge": -0.45, "centre's_neighbours": [{"atoms": "Si2–Si5", "group": "SiH₃(O), which leaves", "length_ang": 3.049, "bond_order": 0.23, "charge": 0.91}, {"atoms": "Si2–Si1", "group": "SiH₃", "length_ang": 2.348, "bond_order": 1.01, "charge": 0.34, "angle_from_the_leaving_atom": 104}, {"atoms": "Si2–Si3", "group": "SiH₃", "length_ang": 2.348, "bond_order": 1.02, "charge": 0.35, "angle_from_the_leaving_atom": 144}, {"atoms": "Si2–Si4", "group": "SiH₃", "length_ang": 2.346, "bond_order": 1.01, "charge": 0.35, "angle_from_the_leaving_atom": 107}]}, {"point": "intermediate 2", "what": "an intermediate with the bond broken and nothing in its place", "molecules": "Si₄H₉⁻ + SiH₄O₂ + 3 H₂O", "free_energy_at_25_C_kJ_per_mol": {"ωB97M-V": 21.8, "PBE0-D3(BJ)": 33.7, "r²SCAN-D4": 30.1, "LC-ωPBE-D3(BJ)": 51.7, "ωB97M-V in C-PCM": 12.3}, "energy_without_thermal_terms_by_ωB97M-V_kJ_per_mol": -54.6, "centre": "Si2", "centre's_charge": -0.53, "centre's_neighbours": [{"atoms": "Si2–Si5", "group": "SiH₃(O), which leaves", "length_ang": 4.184, "bond_order": 0, "charge": 1.01}, {"atoms": "Si2–Si1", "group": "SiH₃", "length_ang": 2.352, "bond_order": 1.02, "charge": 0.34, "angle_from_the_leaving_atom": 174}, {"atoms": "Si2–Si3", "group": "SiH₃", "length_ang": 2.351, "bond_order": 1.02, "charge": 0.33, "angle_from_the_leaving_atom": 84}, {"atoms": "Si2–Si4", "group": "SiH₃", "length_ang": 2.35, "bond_order": 1.02, "charge": 0.34, "angle_from_the_leaving_atom": 79}], "imaginary_modes_counted_as_real_per_cm": ["52i"]}, {"point": "saddle 3", "what": "Between the two ends of its descents, Si2–O6 forms, O6–O7 breaks and H28 moves from O10 to O7.", "unstable_mode_per_cm": "51i", "that_mode_mostly_changes": ["Si2–O6"], "free_energy_at_25_C_kJ_per_mol": {"ωB97M-V": 50.7, "PBE0-D3(BJ)": 60.2, "r²SCAN-D4": 52.6, "LC-ωPBE-D3(BJ)": 86.1, "ωB97M-V in C-PCM": 43.9}, "energy_without_thermal_terms_by_ωB97M-V_kJ_per_mol": -26.0, "centre": "Si2", "centre's_charge": -0.44, "centre's_neighbours": [{"atoms": "Si2–Si5", "group": "SiH₃(O), which leaves", "length_ang": 3.225, "bond_order": 0.16, "charge": 0.94}, {"atoms": "Si2–Si1", "group": "SiH₃", "length_ang": 2.348, "bond_order": 1.02, "charge": 0.35, "angle_from_the_leaving_atom": 134}, {"atoms": "Si2–Si3", "group": "SiH₃", "length_ang": 2.353, "bond_order": 1.01, "charge": 0.33, "angle_from_the_leaving_atom": 125}, {"atoms": "Si2–Si4", "group": "SiH₃", "length_ang": 2.347, "bond_order": 1.02, "charge": 0.34, "angle_from_the_leaving_atom": 101}, {"atoms": "Si2–O6", "group": "O(O)(Si)", "length_ang": 3.018, "bond_order": 0.04, "charge": -0.56, "hydrogen_bonds_accepted": 0, "angle_from_the_leaving_atom": 32}], "other_changing_bonds": [{"atoms": "O6–O7", "length_ang": 1.481, "bond_order": 0.97}], "other_imaginary_modes_counted_as_real_per_cm": ["36i"]}, {"point": "the products' complex", "molecules": "Si₄H₉O⁻ + SiH₄O + 3 H₂O", "free_energy_at_25_C_kJ_per_mol": {"ωB97M-V": -458.5, "PBE0-D3(BJ)": -437.4, "r²SCAN-D4": -453.3, "LC-ωPBE-D3(BJ)": -445.0, "ωB97M-V in C-PCM": -464.8}, "energy_without_thermal_terms_by_ωB97M-V_kJ_per_mol": -525.6, "centre": "Si2", "centre's_charge": 0.56, "centre's_neighbours": [{"atoms": "Si2–Si5", "group": "SiH₃(O), which leaves", "length_ang": 4.427, "bond_order": 0, "charge": 1.02}, {"atoms": "Si2–Si1", "group": "SiH₃", "length_ang": 2.359, "bond_order": 0.94, "charge": 0.32}, {"atoms": "Si2–Si3", "group": "SiH₃", "length_ang": 2.358, "bond_order": 0.94, "charge": 0.33}, {"atoms": "Si2–Si4", "group": "SiH₃", "length_ang": 2.361, "bond_order": 0.94, "charge": 0.32}, {"atoms": "Si2–O7", "group": "O", "length_ang": 1.627, "bond_order": 0.87, "charge": -1.0, "hydrogen_bonds_accepted": 3}], "imaginary_modes_counted_as_real_per_cm": ["10i"]}], "barrier": {"at_25_C_kJ_per_mol": {"ωB97M-V": 50.7, "PBE0-D3(BJ)": 60.2, "r²SCAN-D4": 52.6, "LC-ωPBE-D3(BJ)": 86.1, "ωB97M-V in C-PCM": 44.5}, "range_over_the_methods_kJ_per_mol": 41.6, "that_range_as_percent_of_ωB97M-V's_barrier": 82, "by_ωB97M-V_it_runs": "from the separate reactants to saddle 3", "its_parts_by_ωB97M-V_kJ_per_mol": {"energy_in_a_vacuum": -130.9, "the_continuum": 104.9, "zero_point_energy": 14.9, "thermal_enthalpy": -4.9, "minus_T_times_entropy": 66.8}, "the_same_rise_by_the_structures'_B3LYP-D4_kJ_per_mol": 78.6}, "rates": [{"celsius": 25, "barrier_by_ωB97M-V_kJ_per_mol": 50.7, "log10_of_the_rate_per_second_with_1_mol_per_L_of_etchant": {"ωB97M-V": 3.9, "PBE0-D3(BJ)": 2.3, "r²SCAN-D4": 3.6, "LC-ωPBE-D3(BJ)": -2.3, "ωB97M-V in C-PCM": 5.0}, "log10_of_the_dilute_rate_constant_from_the_separate_reactants_by_ωB97M-V_L_per_mol_s": 3.9}, {"celsius": 80, "barrier_by_ωB97M-V_kJ_per_mol": 62.4, "log10_of_the_rate_per_second_with_1_mol_per_L_of_etchant": {"ωB97M-V": 3.6, "PBE0-D3(BJ)": 2.2, "r²SCAN-D4": 3.3, "LC-ωPBE-D3(BJ)": -1.6, "ωB97M-V in C-PCM": 4.5}}], "another_path": {"mechanism": "oxidation in several steps", "points": ["the reactants' complex", "saddle 1", "intermediate 1", {"point": "saddle 4", "what": "Between the two ends of its descents, Si2–O6 forms, Si2–Si5 breaks and O6–O7 breaks.", "unstable_mode_per_cm": "349i", "that_mode_mostly_changes": ["O6–O7", "Si2–O6"], "free_energy_at_25_C_kJ_per_mol": {"ωB97M-V": 59.0, "PBE0-D3(BJ)": 55.4, "r²SCAN-D4": 31.1, "LC-ωPBE-D3(BJ)": 86.6, "ωB97M-V in C-PCM": 51.6}, "energy_without_thermal_terms_by_ωB97M-V_kJ_per_mol": -12.5, "centre": "Si2", "centre's_charge": -0.26, "centre's_neighbours": [{"atoms": "Si2–Si5", "group": "SiH₃(O), which leaves", "length_ang": 2.543, "bond_order": 0.58, "charge": 0.76}, {"atoms": "Si2–Si1", "group": "SiH₃", "length_ang": 2.351, "bond_order": 0.99, "charge": 0.39, "angle_from_the_leaving_atom": 118}, {"atoms": "Si2–Si3", "group": "SiH₃", "length_ang": 2.346, "bond_order": 0.98, "charge": 0.38, "angle_from_the_leaving_atom": 102}, {"atoms": "Si2–Si4", "group": "SiH₃", "length_ang": 2.339, "bond_order": 1.0, "charge": 0.39, "angle_from_the_leaving_atom": 120}, {"atoms": "Si2–O6", "group": "O(O)(Si)", "length_ang": 2.656, "bond_order": 0.13, "charge": -0.56, "hydrogen_bonds_accepted": 1, "angle_from_the_leaving_atom": 39}], "other_changing_bonds": [{"atoms": "O6–O7", "length_ang": 1.588, "bond_order": 0.86}]}, "the products' complex"], "barrier_at_25_C_kJ_per_mol": {"ωB97M-V": 59.0, "PBE0-D3(BJ)": 55.4, "r²SCAN-D4": 47.4, "LC-ωPBE-D3(BJ)": 86.6, "ωB97M-V in C-PCM": 51.6}}, "net_reaction": {"about": "That bond's reaction with the neutral reagent, between separate molecules in the continuum with no explicit water, each at 1 mol/L but for water, which is pure. The path's own products may differ from these, as by taking up water. Against eight measured equilibria, ωB97M-V's net reactions are 28 kJ/mol (109%) too favourable for the four in which HF replaces a borate's OH, and 6 (47%) off on average for the rest.", "smiles": "OO + [SiH3][Si]([SiH3])([SiH3])[SiH3] >> O + [SiH3]O[Si]([SiH3])([SiH3])[SiH3]", "free_energy_at_25_C_kJ_per_mol": {"ωB97M-V": -464.9, "PBE0-D3(BJ)": -438.6, "r²SCAN-D4": -451.6, "LC-ωPBE-D3(BJ)": -453.8, "CCSD(T)": -471.8, "ωB97M-V in C-PCM": -466.9}, "energy_without_thermal_terms_by_ωB97M-V_kJ_per_mol": -478.3}, "other_saddles_or_held_points": {"about": "These are the structures' own B3LYP-D4 energies, with no thermal terms, above the reactants' complex. None is on the paths above.", "list": [{"between": ["the reactants' complex", "an intermediate with the bond whole"], "is_a_saddle": true, "energy_kJ_per_mol": 22.0, "changing_bonds_ang": ["Si–O 2.48"]}, {"between": ["the products' complex", "an intermediate with the bond broken and nothing in its place"], "is_a_saddle": true, "energy_kJ_per_mol": 24.1, "changing_bonds_ang": ["Si–O 2.67", "O–O 1.61", "O–H 2.04"]}, {"between": ["an intermediate with the bond whole", "an intermediate with the bond broken and nothing in its place"], "is_a_saddle": true, "energy_kJ_per_mol": 29.7, "changing_bonds_ang": ["Si–Si 2.68"]}]}, "starts_in_the_search": 8609, "doubts": ["Some of these results are doubtful; see the notes after them."], "series": ["Si–SiH₃, with H or SiH₃ on the centre, in which what changes is the number of SiH₃ groups on the centre", "Si–SiH₃, with OH or SiH₃ on the centre, in which what changes is the number of SiH₃ groups on the centre", "Si–SiH₃, with F or SiH₃ on the centre, in which what changes is the number of SiH₃ groups on the centre", "Si–SiH₃, with SiH₃ or OSiH₃ on the centre, in which what changes is the number of OSiH₃ groups on the centre", "Si(SiH₃)₃–SiH₃ with each etchant"], "structures_ang": {"the separate cluster": ["Si -1.645 -0.179 1.660", "Si 0.002 0.001 0.002", "Si -0.176 2.089 -1.051", "Si 2.125 -0.210 0.975", "Si -0.302 -1.699 -1.583", "H -1.563 -1.501 2.335", "H -2.999 -0.040 1.061", "H -1.471 0.885 2.684", "H 0.858 2.225 -2.111", "H 0.011 3.185 -0.065", "H -1.516 2.241 -1.677", "H 2.344 0.861 1.983", "H 2.256 -1.527 1.652", "H 3.184 -0.105 -0.063", "H -1.643 -1.584 -2.216", "H 0.732 -1.605 -2.648", "H -0.197 -3.035 -0.939"], "the reactants' complex": ["Si -0.035 1.387 -2.066", "Si 0.387 -0.807 -1.371", "Si 0.628 -2.170 -3.266", "Si -1.428 -1.650 -0.160", "Si 2.352 -0.917 -0.107", "O 1.292 2.335 1.196", "O 0.376 1.219 0.956", "O 0.384 -0.007 3.236", "O -1.932 2.328 1.292", "O -2.255 0.829 3.630", "H -1.330 1.902 -1.555", "H 1.060 2.313 -1.675", "H -0.116 1.437 -3.556", "H 0.879 -3.589 -2.889", "H -0.593 -2.138 -4.118", "H 1.773 -1.717 -4.103", "H -2.633 -1.727 -1.031", "H -1.128 -3.028 0.320", "H -1.760 -0.812 1.017", "H 3.067 0.384 -0.085", "H 2.103 -1.372 1.284", "H 3.287 -1.909 -0.718", "H 1.771 2.397 0.352", "H 0.565 -0.943 3.064", "H 0.419 0.442 2.318", "H -1.023 1.892 1.113", "H -2.473 2.104 0.521", "H -2.282 1.378 2.812", "H -1.353 0.437 3.591"], "saddle 1": ["Si -0.090 1.523 -2.292", "Si 0.238 -0.685 -1.586", "Si 1.021 -1.895 -3.439", "Si -1.830 -1.635 -1.034", "Si 1.729 -0.997 0.191", "O 1.099 2.149 0.856", "O 0.430 0.890 1.160", "O 0.965 0.581 3.684", "O -2.048 1.672 1.508", "O -1.713 1.194 4.253", "H -1.022 2.275 -1.416", "H 1.196 2.262 -2.385", "H -0.684 1.494 -3.659", "H 1.158 -3.340 -3.110", "H 0.100 -1.779 -4.603", "H 2.359 -1.403 -3.872", "H -2.784 -1.539 -2.172", "H -1.662 -3.076 -0.700", "H -2.448 -0.964 0.140", "H 2.733 0.081 0.401", "H 1.132 -1.560 1.427", "H 2.597 -2.133 -0.297", "H 1.989 1.854 0.589", "H 0.782 0.672 2.686", "H 1.205 -0.349 3.809", "H -1.106 1.354 1.317", "H -2.622 1.043 1.047", "H -0.765 0.940 4.181", "H -1.958 1.372 3.316"], "intermediate 1": ["Si -0.114 1.628 -2.278", "Si 0.098 -0.598 -1.586", "Si 1.168 -1.758 -3.319", "Si -2.062 -1.500 -1.505", "Si 1.152 -1.099 0.462", "O 1.402 1.771 0.550", "O 0.714 0.681 1.213", "O 1.246 0.954 3.833", "O -1.870 1.401 1.493", "O -1.522 1.299 4.280", "H -0.870 1.672 -3.564", "H -0.861 2.468 -1.308", "H 1.207 2.259 -2.539", "H 1.051 -3.232 -3.139", "H 0.589 -1.426 -4.651", "H 2.620 -1.429 -3.372", "H -2.758 -1.430 -2.820", "H -2.020 -2.931 -1.095", "H -2.911 -0.779 -0.514", "H 2.587 -0.689 0.608", "H 0.318 -1.502 1.642", "H 1.467 -2.550 0.016", "H 2.340 1.518 0.638", "H 1.093 0.825 2.855", "H 1.594 0.105 4.144", "H -0.929 1.128 1.318", "H -2.410 0.723 1.060", "H -1.768 1.323 3.329", "H -0.549 1.166 4.249"], "saddle 2": ["Si 1.667 -0.397 0.954", "Si 0.489 -1.189 -0.916", "Si -0.373 -3.127 0.090", "Si 2.289 -2.167 -2.060", "Si -0.270 1.333 -2.453", "O -1.080 1.404 -0.939", "O -1.608 2.757 -0.647", "O -0.075 3.204 1.511", "O -1.467 1.495 3.120", "O -2.461 0.055 1.022", "H 2.172 0.999 0.743", "H 2.870 -1.172 1.398", "H 0.797 -0.307 2.166", "H -0.984 -4.066 -0.902", "H 0.558 -3.976 0.902", "H -1.489 -2.790 1.034", "H 3.200 -1.133 -2.642", "H 1.839 -2.987 -3.230", "H 3.187 -3.074 -1.277", "H -0.624 2.676 -3.003", "H 1.210 1.317 -2.394", "H -0.818 0.365 -3.428", "H -1.037 2.986 0.143", "H -0.526 2.601 2.157", "H 0.793 2.802 1.355", "H -1.869 0.938 2.406", "H -2.215 1.944 3.543", "H -1.935 0.397 0.262", "H -2.242 -0.888 1.084"], "intermediate 2": ["Si 3.004 -1.362 1.714", "Si 1.543 -0.319 0.195", "Si -0.196 -1.864 0.535", "Si 2.416 -1.391 -1.706", "Si -0.982 1.171 -2.791", "O -1.790 1.503 -1.343", "O -1.581 2.908 -1.026", "O -0.027 2.556 1.050", "O -1.769 1.246 2.740", "O -3.383 0.450 0.664", "H 4.397 -0.815 1.640", "H 3.181 -2.847 1.602", "H 2.587 -1.141 3.137", "H -0.841 -1.695 1.877", "H -1.316 -1.704 -0.445", "H 0.151 -3.322 0.468", "H 3.730 -0.811 -2.132", "H 1.534 -1.252 -2.907", "H 2.675 -2.864 -1.598", "H -1.575 1.984 -3.878", "H 0.457 1.472 -2.652", "H -1.245 -0.270 -2.983", "H -0.973 2.828 -0.216", "H 0.557 1.812 0.750", "H -0.621 2.125 1.715", "H -2.376 0.904 2.036", "H -1.312 0.457 3.071", "H -2.845 0.757 -0.100", "H -3.397 -0.515 0.581"], "saddle 3": ["Si 2.274 -0.481 1.323", "Si 1.187 -1.019 -0.687", "Si 2.729 -2.658 -1.374", "Si -0.338 -2.528 0.264", "Si -0.738 0.628 -2.682", "O -1.128 0.885 -1.036", "O -2.277 1.806 -0.881", "O -0.980 3.765 0.371", "O -0.815 2.193 2.603", "O -2.880 0.649 1.601", "H 1.442 0.415 2.193", "H 3.539 0.289 1.103", "H 2.670 -1.605 2.234", "H 2.225 -3.448 -2.543", "H 4.020 -2.064 -1.849", "H 3.140 -3.695 -0.371", "H -1.353 -1.840 1.128", "H 0.198 -3.626 1.134", "H -1.153 -3.236 -0.774", "H -1.817 1.372 -3.390", "H 0.545 1.235 -3.102", "H -0.848 -0.784 -3.105", "H -1.812 2.599 -0.475", "H -0.820 3.259 1.210", "H -0.100 3.917 -0.007", "H -0.014 1.645 2.569", "H -1.544 1.586 2.322", "H -2.795 1.009 0.690", "H -2.559 -0.265 1.532"], "the products' complex": ["Si -1.222 2.826 -0.469", "Si -1.272 0.517 0.014", "Si -3.039 0.161 1.535", "Si -1.876 -0.563 -1.997", "Si 2.549 -0.370 -2.038", "O 2.603 -2.672 1.285", "O 0.148 -0.025 0.592", "O 2.100 1.711 1.143", "O 0.422 -1.566 2.711", "O 1.664 -1.283 -0.994", "H -0.933 3.643 0.744", "H -2.533 3.280 -1.014", "H -0.177 3.150 -1.480", "H -3.209 -1.287 1.845", "H -4.330 0.659 0.981", "H -2.802 0.864 2.827", "H -0.909 -0.282 -3.094", "H -3.219 -0.109 -2.457", "H -1.936 -2.042 -1.826", "H 3.842 0.054 -1.437", "H 2.841 -1.191 -3.240", "H 1.801 0.848 -2.443", "H 0.255 -0.970 1.920", "H 1.368 1.058 0.959", "H 2.889 1.164 1.266", "H -0.322 -2.186 2.717", "H 1.877 -2.362 1.870", "H 1.034 -0.777 -0.348", "H 2.388 -2.248 0.427"], "saddle 4": ["Si 1.232 1.678 -2.026", "Si 0.852 -0.459 -1.124", "Si 2.059 -1.885 -2.542", "Si -1.381 -1.007 -1.551", "Si 1.873 -0.973 1.147", "O 0.480 0.037 1.459", "O 0.187 0.378 2.982", "O -3.487 1.376 1.367", "O -2.430 -0.612 3.069", "O -0.987 2.239 0.645", "H -0.004 2.327 -2.546", "H 2.195 1.630 -3.166", "H 1.823 2.605 -1.020", "H 3.529 -1.698 -2.366", "H 1.770 -1.662 -3.989", "H 1.772 -3.321 -2.262", "H -1.708 -1.078 -3.005", "H -1.714 -2.343 -0.976", "H -2.327 -0.028 -0.948", "H 3.209 -0.478 0.674", "H 1.798 -2.447 0.872", "H 2.185 -1.048 2.647", "H 0.905 -0.137 3.405", "H -3.832 0.954 0.565", "H -2.608 1.739 1.093", "H -2.862 0.047 2.482", "H -1.492 -0.321 3.092", "H -0.631 3.000 1.126", "H -0.406 1.486 0.895"]}, "notes_on_the_results": {"doubts": ["For the reactants' complex: a further imaginary mode of 101i cm⁻¹ remained, though it was pushed along that mode and relaxed again."]}, "run_times": ["search by a learned potential (OrbMol-v2) plus a model of solvation (29 atoms): 883 s on 32 vCPUs (AMD EPYC).", "convergence of saddles, with the descents to their ends, by B3LYP-D4 in C-PCM water, in PySCF, 7 runs (29 atoms): 631 to 925 s each on 8 vCPUs (AMD EPYC, Intel Xeon).", "relaxation of the lowest candidates by B3LYP-D4 in C-PCM water, in PySCF, 8 runs (17 to 29 atoms): 21 to 724 s each on 8 vCPUs (AMD EPYC, Intel Xeon).", "vibrations by B3LYP-D4 in C-PCM water, in PySCF, 8 runs (29 atoms): 553 to 726 s each on 32 vCPUs (AMD EPYC, Intel Xeon).", "def2-TZVPD single points in PySCF, in four functionals in SMD water, and in ωB97M-V also in C-PCM and a vacuum, 16 runs (3 to 29 atoms): 18 to 1,330 s each on 4 vCPUs (AMD EPYC, Intel Xeon).", "search by a learned potential (OrbMol-v2) plus a model of solvation, 3 runs (12 to 18 atoms): 20 to 329 s each on 16 vCPUs (AMD EPYC).", "vibrations by B3LYP-D4 in C-PCM water, in PySCF, 2 runs (17 to 18 atoms): 272 to 277 s each on 16 vCPUs (AMD EPYC).", "relaxation of the lowest candidates by B3LYP-D4 in C-PCM water, in PySCF, 3 runs (3 to 12 atoms): 17 to 139 s each on 4 vCPUs (AMD EPYC).", "vibrations by B3LYP-D4 in C-PCM water, in PySCF, 3 runs (3 to 12 atoms): 7 to 170 s each on 4 vCPUs (AMD EPYC).", "search by a learned potential (OrbMol-v2) plus a model of solvation, 2 runs (3 to 4 atoms): 10 to 60 s each on 4 vCPUs (AMD EPYC)."]}